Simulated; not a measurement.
{"formula": "Zr6NiIr5", "space_group": "Immm", "property": "orbital make-up of the electronic states", "method": {"name": "r²SCAN, with Löwdin's projections of the states", "program": "our DFT code", "known_error": "In our tests on 61 crystals, our DFT code and VASP agreed within 0.05 eV on a centre and 1 point on a share nine times in ten, but another choice of orbitals often changes a share by 10 to 60% of itself, and typically moves a centre by 0.1 eV, or by 0.3 for an early metal's d and 0.7 for a metal's p."}, "notes": ["Our DFT code projects the states on free atoms' orbitals, made orthogonal by Löwdin's method, and our own script averages over energy, so counts and shares are approximate.", "A shell's centre is the mean energy of the middle 80% of its filled states, over all its element's atoms, and its marks are the means around their 10% and 90% points. Its count includes its share of the bonds, so a formally empty shell has one too.", "Energies are from the Fermi level, and states are counted down to −12 eV, or −17 for Zr 4d. A shell may have gaps between its marks, so its centre is a mean and needn't be a level. Weight in a distant band can pull a mark far out, and the centre too.", "Densities of states are of both spins, and are converged to about 5%, except beside narrow peaks and in dips. Those at the Fermi level are averaged over about 0.1 eV, so beside a steep edge they take in its tail.", "The rest of the states lies in shells that aren't named, such as most elements' outer s, or in no orbital, as between the atoms. Most metals' empty p shells aren't projected on, so their neighbours' counts and shares take in part of that weight.", "These states are calculated without spin–orbit coupling, which would split Ir 5d."], "structure": {"cell": {"a": 4.559, "b": 6.723, "c": 13.781}, "sites": [["Zr", "4g", 0, 0.2404, 0], ["Zr", "8l", 0, 0.256, 0.3356], ["Ni", "2b", 0, 0.5, 0.5], ["Ir", "2c", 0.5, 0.5, 0], ["Ir", "4i", 0, 0, 0.1779], ["Ir", "4j", 0.5, 0, 0.3402]], "relaxed_in": "r²SCAN", "starting_structure": "a calculated one from the Alexandria database"}, "values": {"filled_shells": {"Zr 4d": {"electrons_per_atom": 3.0, "centre_eV": -3.3, "lower_mark_eV": -5.4, "upper_mark_eV": -0.6}, "Ni 3d": {"electrons_per_atom": 8.9, "centre_eV": -1.97, "lower_mark_eV": -3.1, "upper_mark_eV": -0.7}, "Ir 5d": {"electrons_per_atom": 8.0, "centre_eV": -3.54, "lower_mark_eV": -5.0, "upper_mark_eV": -1.7}}, "states_at_the_fermi_level_per_eV_per_atom": 0.63, "mean_states_per_eV_per_atom_in_ranges_from_the_fermi_level": {"−1.5 to 0 eV": 0.51, "−0.3 to 0 eV": 0.6, "0 to 0.3 eV": 0.82, "0 to 1.5 eV": 1.15}, "shares_at_the_fermi_level_percent": {"Zr 4d": 50, "Ir 5d": 31, "Ni 3d": 4, "the rest": 15}, "states_at_the_fermi_level_per_eV_per_atom_of_its_element": {"Zr 4d": 0.63, "Ni 3d": 0.32, "Ir 5d": 0.46}}, "ground_state": {"method": "r²SCAN", "program": "our DFT code", "energy_above_hull_meV_per_atom": 99, "magnetic_order": "none"}, "notes_on_the_results": {"notes": ["Within 1.5 eV of the Fermi level the density of states, per eV and atom and averaged over about 0.1 eV, is highest (1.35) at +0.90 eV. Within 1.5 eV of the Fermi level it is lowest (0.29) at −1.15 eV.", "The remaining notes are on the crystal's structure and ground state.", "The crystal's relaxation began in space group C2/m with 12 atoms in the primitive cell, and ended within 0.03 Å of the higher symmetry of space group Immm."]}, "run_times": {"this_property": ["Our DFT code, r²SCAN single point with density of states (12 atoms, 288 k-points, 1,815-point k-mesh for the density of states): 1.8 min on 16 vCPUs (Intel Xeon)."]}}